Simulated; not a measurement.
{"formula": "RbMgCl3", "space_group": "P6_3/mmc", "property": "band gap", "method": {"name": "HSE06, without phonons or spin–orbit coupling, but for the values that name the coupling", "program": "dft"}, "values": {"band_gap_eV": 6.32, "gap_type": "direct", "valence_top_at": "Γ", "conduction_bottom_at": "Γ", "least_direct_gap_eV": 6.32, "band_gap_with_spin_orbit_eV": 6.31}, "structure": {"cell": {"a": 7.041, "c": 17.482}, "sites": [["Rb", "2b", 0, 0, 0.25], ["Rb", "4f", "1/3", "2/3", 0.0872], ["Mg", "2a", 0, 0, 0], ["Mg", "4f", "1/3", "2/3", 0.6608], ["Cl", "6h", 0.5063, 0.0126, 0.25], ["Cl", "12k", 0.166, 0.332, 0.5819]], "relaxed_in": "r²SCAN+rVV10", "starting_structure": "a measured one from the Crystallography Open Database"}, "ground_state": {"method": "r²SCAN+rVV10", "program": "dft", "energy_above_hull_meV_per_atom": 0, "band_gap_eV": 5.72, "magnetic_order": "none"}, "notes_on_the_results": {"notes": ["The gap with spin–orbit coupling is HSE06's, less the 0.01 eV that the coupling takes from the gap in r²SCAN on this structure."], "on_the_method": {"known_error": "In our tests on 19 halides to which it gave over 6 eV, HSE06 was 2 eV narrower than the measured gap on average."}}, "run_times": {"this_property": ["HSE06 single point with band energies (30 atoms, 18 k-points, bands at 2 k-points): 30 s on 32 vCPUs (AMD EPYC).", "r²SCAN single point (30 atoms, 32 k-points): 13 s on 4 vCPUs (AMD EPYC).", "r²SCAN single point (30 atoms, 81 k-points): 9 s on 16 vCPUs (AMD EPYC).", "r²SCAN single point with band energies (30 atoms, 32 k-points, bands at 26 k-points): 15 s on 16 vCPUs (AMD EPYC).", "r²SCAN single point with band energies (30 atoms, 32 k-points, bands at 3 k-points): 14 s on 4 vCPUs (AMD EPYC).", "r²SCAN+SOC single point with band energies (30 atoms, 32 k-points, with a search for the band edges over many further k-points): 29 s on 16 vCPUs (AMD EPYC).", "Together these used 32 vCPU-minutes.", "Of these, the runs added for a study of the band edges with spin–orbit coupling (methods run: r²SCAN, r²SCAN+SOC) used 16 vCPU-minutes.", "A calculation may also rest on runs that weren't added for it."]}}